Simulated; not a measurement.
{"formula": "Zr6AgAu", "space_group": "I4/mmm", "property": "orbital make-up of the electronic states", "method": {"name": "r²SCAN, with Löwdin's projections of the states", "program": "our DFT code", "known_error": "In our tests on 61 crystals, our DFT code and VASP agreed within 0.05 eV on a centre and 1 point on a share nine times in ten, but another choice of orbitals often changes a share by 10 to 60% of itself, and typically moves a centre by 0.1 eV, or by 0.3 for an early metal's d and 0.7 for a metal's p."}, "notes": ["Our DFT code projects the states on free atoms' orbitals, made orthogonal by Löwdin's method, and our own script averages over energy, so counts and shares are approximate.", "A shell's centre is the mean energy of the middle 80% of its filled states, over all its element's atoms, and its marks are the means around their 10% and 90% points. Its count includes its share of the bonds, so a formally empty shell has one too.", "Energies are from the Fermi level, and states are counted down to −12 eV, or −17 for Zr 4d. A shell may have gaps between its marks, so its centre is a mean and needn't be a level. Weight in a distant band can pull a mark far out, and the centre too.", "Densities of states are of both spins, and are converged to about 5%, except beside narrow peaks and in dips. Those at the Fermi level are averaged over about 0.1 eV, so beside a steep edge they take in its tail.", "The rest of the states lies in shells that aren't named, such as most elements' outer s, or in no orbital, as between the atoms. Most metals' empty p shells aren't projected on, so their neighbours' counts and shares take in part of that weight.", "These states are calculated without spin–orbit coupling, which would split Au 5d."], "values": {"filled_shells": {"Zr 4d": {"electrons_per_atom": 3.1, "centre_eV": -1.45, "lower_mark_eV": -3.7, "upper_mark_eV": -0.4}, "Ag 4d": {"electrons_per_atom": 9.7, "centre_eV": -5.46, "lower_mark_eV": -6.0, "upper_mark_eV": -4.4}, "Au 5d": {"electrons_per_atom": 9.6, "centre_eV": -5.2, "lower_mark_eV": -5.9, "upper_mark_eV": -4.0}}, "states_at_the_fermi_level_per_eV_per_atom": 0.64, "mean_states_per_eV_per_atom_in_ranges_from_the_fermi_level": {"−1.5 to 0 eV": 1.03, "−0.3 to 0 eV": 0.7, "0 to 0.3 eV": 0.83, "0 to 1.5 eV": 1.09}, "shares_at_the_fermi_level_percent": {"Zr 4d": 79, "Au 5d": 1, "Ag 4d": 1, "the rest": 20}, "states_at_the_fermi_level_per_eV_per_atom_of_its_element": {"Zr 4d": 0.68, "Ag 4d": 0.032, "Au 5d": 0.046}}, "structure": {"cell": {"a": 4.546, "c": 16.695}, "sites": [["Zr", "4e", 0, 0, 0.2489], ["Zr", "8g", 0, 0.5, 0.1179], ["Ag", "2a", 0, 0, 0], ["Au", "2b", 0, 0, 0.5]], "relaxed_in": "r²SCAN", "starting_structure": "a calculated one from the Alexandria database"}, "ground_state": {"method": "r²SCAN", "program": "our DFT code", "energy_above_hull_meV_per_atom": 34, "magnetic_order": "none"}, "notes_on_the_results": {"notes": ["Within 1.5 eV of the Fermi level the density of states, per eV and atom and averaged over about 0.1 eV, is highest (1.59) at +0.90 eV. Within 1.5 eV of the Fermi level it is lowest (0.59) at −0.05 eV."]}, "run_times": {"this_property": ["Our DFT code, r²SCAN single point with density of states (8 atoms, 8×8×8 k-mesh, 15×15×15 k-mesh for the density of states): 21 s on 16 vCPUs (AMD EPYC)."]}}